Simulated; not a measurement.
{"material": "amorphous SiO₂/largely crystalline HfO₂ with an oxide layer of 50% La and 50% Ta", "family": "dipole layers between amorphous silica and largely crystalline hafnia", "design": {"dopant": "La", "codopant": "Ta", "share": 50}, "added_cations_1e14_per_cm2": {"La": 3.63, "Ta": 3.63}, "method": "Learned potentials made this structure. NEP89 quenched the two films, and PET-MAD relaxed them, and then, with every mass set to 25 u, melted the middle of the stack at 5000 K, held it at 3200 K for 4.5 ps, cooled it to 1400 K in 9 ps and then to 100 K, and relaxed it. r²SCAN at 500 eV (PAW, Γ point, dipole correction) then relaxed it for up to 12 steps, towards 0.12 eV/Å. Atoms tagged 0 stayed where the potentials put them, and those tagged 2 moved as one body. The undoped stacks' and crystalline oxides' values were calculated beforehand in the DFT code, with the same PAW files. A threshold shift is the vacuum step of a blank, which is the same stack with a layer of HfO₂, less this stack's.", "check_against_measurements": "This method missed its check: for six elements, differences between mean shifts were 0.32 V off, where 0.25 was allowed and predicting no change gives 0.44. That supports a large change's direction, and not its size. The other quantities are unchecked.", "limits": "There is no silicon channel, gate metal or fixed charge, and the layer was put at the interface by hand. The potentials have no explicit long-range electrostatics. PET-MAD's energies favour large dipoles more than r²SCAN's do, so it probably exaggerates differences between layers. The slab's free faces can set its gap. The melt's height is fixed by an assumed volume for each oxide, which the added thickness mostly repeats.", "note": "This is one small glass. Its step scatters from glass to glass by 0.6 to 1.2 V, depending on the layer, so only the mean of many is a prediction. A state's shares are as the DFT code divides it among the atoms, and another division would give other shares.", "zero_of_the_shifts": "The blank only adds HfO₂ to HfO₂, which should shift nothing, yet its vacuum step lies 0.26 ± 0.05 V from that of the stack with no layer, for an unknown cause. So the zero of these shifts is unsure by about that much, and those from the blank were mostly more negative than the measured ones.", "threshold_shift_of_all_cells_V": {"mean": -0.384, "standard_error": 0.066, "cells": 128, "mean_from_the_stack_with_no_layer": -0.119}, "r2SCAN": {"vacuum_step_hafnia_less_silica_eV": -1.382, "slab_gap_eV": 4.043, "highest_filled_state_shares": {"O": 0.95, "Si": 0.03, "Hf": 0.0, "Ta": 0.0, "La": 0.01}, "lowest_empty_state_shares": {"O": 0.4, "Si": 0.0, "Hf": 0.54, "Ta": 0.05, "La": 0.0}, "threshold_shift_V": -0.245, "largest_force_left_eV_per_angstrom": 1.254, "dopants": {"La": {"effective_coordination_number": 5.0, "oxygen_bond_angstrom": 2.416, "share_of_its_oxygens_on_Si": 0.47, "share_of_its_oxygens_on_Hf": 0.37}, "Ta": {"effective_coordination_number": 4.79, "oxygen_bond_angstrom": 1.929, "share_of_its_oxygens_on_Si": 0.06, "share_of_its_oxygens_on_Hf": 0.59}}, "Si_O_Si_bridges": 44, "oxygens_on_one_Si": 8, "O_O_bonds": 0}, "structure_from_the_learned_potentials": {"cell_angstrom": [10.5, 10.5, 30.0], "elements": "O O O Si O Si Si Si O O O O O O Si O Si Si O O O O O O Si O Si O O Si Si Si O Si O O O Si Si O O O O O O O O Si O O O Si O Si O O O O O O Si O Si O Si O Si O Si O Si O O O O O O O Hf O O O O O O Hf Hf Hf O Hf O Hf O O Hf O O O O O O O O O O Hf O O Hf O O O O Hf O Hf Hf O O O O Hf O Hf O O Hf O O O Hf Hf O O Hf Hf Hf Hf O Hf Hf O O Hf O Ta Ta O O La O O O La La O La O O O O O O Ta Ta O O O", "tags": "101000111111111001111000110001010101111100111011101011100000001001110000112112112122122211111222121211211222112211112222212112211111212222212221111111111111111111111111", "positions_angstrom": [[5.995, 7.94, 11.42], [4.009, 0.845, 5.89], [1.2, 2.268, 12.49], [4.506, 9.771, 6.005], [3.148, 3.468, 6.358], [2.521, 4.906, 6.954], [3.305, 5.065, 9.92], [9.255, 2.93, 9.38], [5.046, 9.849, 12.629], [9.788, 6.13, 10.816], [5.616, 1.593, 13.733], [9.726, 9.038, 12.805], [1.926, 5.533, 10.649], [8.034, 6.902, 12.9], [5.057, 2.534, 12.486], [4.399, 2.02, 8.25], [7.486, 9.611, 6.197], [3.747, 1.994, 9.878], [3.383, 3.517, 10.245], [10.182, 0.54, 11.227], [7.543, 10.092, 11.769], [7.993, 0.663, 6.055], [10.472, 0.589, 6.44], [8.596, 8.468, 5.782], [5.995, 9.621, 11.386], [7.228, 5.828, 10.593], [9.773, 7.464, 6.338], [3.448, 8.718, 5.294], [9.188, 4.302, 8.468], [0.902, 1.657, 11.046], [3.411, 1.947, 6.953], [8.436, 5.922, 11.726], [0.634, 7.739, 5.449], [7.125, 1.327, 14.307], [2.069, 1.305, 7.611], [1.811, 9.322, 13.309], [0.944, 6.943, 12.593], [9.149, 9.828, 11.519], [0.803, 6.636, 11.012], [8.154, 2.778, 10.551], [2.666, 6.396, 6.246], [0.243, 10.16, 8.835], [9.096, 8.832, 10.214], [2.353, 1.191, 10.304], [8.124, 2.006, 13.199], [9.349, 5.873, 6.265], [5.706, 9.956, 9.842], [0.571, 8.344, 13.408], [1.054, 7.931, 10.076], [8.902, 1.745, 8.334], [4.848, 1.68, 11.068], [9.834, 4.478, 6.979], [4.546, 5.831, 10.61], [7.841, 3.169, 12.091], [0.241, 2.753, 10.003], [1.863, 9.152, 7.134], [10.144, 7.732, 7.915], [6.03, 9.548, 5.424], [9.42, 3.087, 6.174], [0.948, 4.583, 7.128], [9.185, 1.55, 6.733], [3.348, 5.159, 8.311], [5.889, 6.697, 10.38], [7.209, 9.273, 7.759], [2.166, 7.961, 6.02], [6.267, 3.567, 12.187], [10.363, 8.642, 9.228], [8.735, 4.461, 12.428], [1.078, 0.036, 7.496], [4.611, 9.432, 7.603], [5.838, 8.989, 8.557], [5.655, 7.423, 8.946], [8.599, 9.865, 19.599], [1.512, 0.106, 15.821], [1.73, 4.309, 24.654], [6.414, 2.097, 18.627], [6.787, 4.57, 16.727], [4.169, 0.8, 24.703], [9.983, 0.949, 19.413], [7.916, 4.231, 19.542], [1.765, 2.562, 22.697], [0.965, 0.803, 21.01], [1.729, 0.809, 24.65], [6.982, 7.804, 24.654], [3.123, 6.032, 14.337], [5.606, 4.303, 23.18], [0.358, 4.306, 23.178], [8.275, 6.052, 24.278], [0.436, 4.274, 21.059], [6.966, 2.658, 20.533], [8.994, 1.274, 17.739], [1.339, 5.864, 20.273], [7.898, 6.977, 18.691], [4.172, 4.302, 24.704], [5.606, 0.801, 23.181], [9.419, 0.805, 24.706], [0.197, 6.526, 18.654], [1.767, 9.554, 22.696], [9.598, 8.568, 17.34], [9.422, 4.304, 24.704], [2.109, 7.976, 16.949], [0.487, 7.8, 20.983], [9.738, 2.557, 22.888], [0.702, 9.63, 19.026], [9.728, 3.675, 17.053], [8.273, 9.552, 24.279], [9.743, 9.557, 22.89], [4.49, 2.552, 22.891], [6.903, 9.339, 20.573], [3.046, 4.661, 20.89], [7.016, 6.055, 22.695], [9.741, 6.054, 22.885], [2.884, 7.345, 20.282], [4.37, 6.061, 20.559], [5.693, 7.651, 21.076], [7.864, 3.022, 17.391], [8.272, 2.554, 24.281], [4.491, 9.551, 22.888], [7.018, 9.548, 22.697], [6.981, 4.306, 24.651], [1.731, 7.803, 24.648], [4.77, 0.773, 18.882], [1.767, 6.051, 22.692], [9.603, 8.08, 19.386], [1.129, 5.451, 16.303], [4.492, 6.052, 22.888], [0.355, 0.808, 23.181], [3.3, 9.951, 19.448], [5.988, 0.723, 20.972], [5.845, 4.463, 21.111], [1.922, 9.351, 20.638], [2.024, 2.858, 20.418], [9.423, 7.802, 24.7], [8.731, 1.876, 20.559], [0.358, 7.803, 23.176], [5.61, 7.801, 23.181], [3.022, 6.051, 24.276], [3.021, 2.554, 24.279], [4.171, 7.801, 24.704], [7.319, 5.947, 20.42], [3.023, 9.55, 24.278], [7.015, 2.552, 22.698], [6.978, 0.803, 24.651], [2.182, 9.937, 17.421], [8.304, 7.696, 20.943], [6.708, 6.335, 17.257], [1.063, 3.708, 17.214], [8.745, 6.182, 16.367], [7.296, 1.978, 15.787], [1.841, 4.17, 13.696], [0.193, 7.754, 14.879], [1.936, 2.968, 15.783], [3.737, 2.142, 19.901], [7.705, 9.993, 16.995], [6.472, 8.201, 13.906], [1.025, 2.141, 18.672], [3.119, 0.347, 14.182], [6.06, 9.646, 18.79], [3.924, 0.443, 17.123], [4.192, 8.64, 15.03], [5.692, 5.997, 19.051], [3.715, 3.085, 13.123], [4.776, 6.391, 16.711], [3.405, 7.154, 15.743], [10.357, 6.947, 16.555], [7.36, 10.258, 14.635], [1.912, 4.471, 18.793], [6.821, 7.896, 16.207]]}, "structure_after_r2SCAN": {"cell_angstrom": [10.5, 10.5, 30.0], "elements": "O O O Si O Si Si Si O O O O O O Si O Si Si O O O O O O Si O Si O O Si Si Si O Si O O O Si Si O O O O O O O O Si O O O Si O Si O O O O O O Si O Si O Si O Si O Si O Si O O O O O O O Hf O O O O O O Hf Hf Hf O Hf O Hf O O Hf O O O O O O O O O O Hf O O Hf O O O O Hf O Hf Hf O O O O Hf O Hf O O Hf O O O Hf Hf O O Hf Hf Hf Hf O Hf Hf O O Hf O Ta Ta O O La O O O La La O La O O O O O O Ta Ta O O O", "tags": "101000111111111001111000110001010101111100111011101011100000001001110000112112112122122211111222121211211222112211112222212112211111212222212221111111111111111111111111", "positions_angstrom": [[6.006, 7.939, 11.435], [4.009, 0.845, 5.89], [1.309, 2.427, 12.415], [4.506, 9.771, 6.005], [3.148, 3.468, 6.358], [2.521, 4.906, 6.954], [3.369, 5.052, 9.912], [9.321, 2.924, 9.358], [5.16, 9.887, 12.656], [9.901, 6.216, 10.937], [5.822, 1.639, 13.716], [9.908, 9.048, 12.839], [2.008, 5.523, 10.681], [8.037, 6.976, 12.941], [5.248, 2.541, 12.444], [4.399, 2.02, 8.25], [7.486, 9.611, 6.197], [3.822, 1.993, 9.882], [3.418, 3.507, 10.246], [10.289, 0.557, 11.27], [7.651, 10.085, 11.752], [7.993, 0.663, 6.055], [10.472, 0.589, 6.44], [8.596, 8.468, 5.782], [6.097, 9.616, 11.401], [7.331, 5.904, 10.602], [9.773, 7.464, 6.338], [3.448, 8.718, 5.294], [9.188, 4.302, 8.468], [0.994, 1.677, 11.029], [3.411, 1.947, 6.953], [8.503, 6.009, 11.777], [0.634, 7.739, 5.449], [7.334, 1.306, 14.251], [2.069, 1.305, 7.611], [1.986, 9.574, 13.175], [1.241, 7.093, 12.531], [9.268, 9.826, 11.562], [0.932, 6.693, 11.003], [8.271, 2.821, 10.564], [2.666, 6.396, 6.246], [0.243, 10.16, 8.835], [9.213, 8.802, 10.278], [2.45, 1.168, 10.325], [8.305, 2.022, 13.139], [9.349, 5.873, 6.265], [5.761, 9.943, 9.858], [0.859, 8.487, 13.351], [1.168, 7.915, 9.976], [8.902, 1.745, 8.334], [4.991, 1.72, 11.024], [9.834, 4.478, 6.979], [4.64, 5.779, 10.589], [7.987, 3.224, 12.094], [0.328, 2.712, 9.921], [1.863, 9.152, 7.134], [10.144, 7.732, 7.915], [6.03, 9.548, 5.424], [9.42, 3.087, 6.174], [0.948, 4.583, 7.128], [9.185, 1.55, 6.733], [3.348, 5.159, 8.311], [5.948, 6.707, 10.377], [7.209, 9.273, 7.759], [2.166, 7.961, 6.02], [6.411, 3.62, 12.182], [10.417, 8.633, 9.221], [8.822, 4.542, 12.457], [1.078, 0.036, 7.496], [4.611, 9.432, 7.603], [5.838, 8.989, 8.557], [5.655, 7.423, 8.946], [9.305, 9.912, 19.478], [1.999, 0.048, 15.982], [2.507, 4.339, 24.481], [7.064, 2.189, 18.504], [7.359, 4.579, 16.552], [4.946, 0.83, 24.531], [10.678, 0.954, 19.15], [8.608, 4.304, 19.335], [2.542, 2.592, 22.524], [1.682, 0.841, 20.807], [2.506, 0.839, 24.477], [7.759, 7.834, 24.482], [3.682, 6.102, 14.124], [6.384, 4.333, 23.008], [1.136, 4.336, 23.006], [9.052, 6.082, 24.106], [1.172, 4.322, 20.892], [7.726, 2.702, 20.366], [9.608, 1.315, 17.533], [2.029, 5.89, 20.03], [8.388, 7.168, 18.577], [4.949, 4.332, 24.532], [6.384, 0.831, 23.009], [10.197, 0.835, 24.533], [0.641, 6.434, 18.561], [2.544, 9.584, 22.523], [10.208, 8.576, 17.242], [10.2, 4.334, 24.531], [2.39, 7.647, 17.092], [1.228, 7.844, 20.809], [10.515, 2.587, 22.716], [1.429, 9.643, 18.832], [10.328, 3.765, 16.825], [9.05, 9.582, 24.107], [10.52, 9.587, 22.718], [5.267, 2.582, 22.718], [7.591, 9.38, 20.378], [3.743, 4.653, 20.65], [7.794, 6.084, 22.522], [10.518, 6.084, 22.712], [3.583, 7.342, 20.095], [5.056, 6.074, 20.429], [6.425, 7.677, 20.899], [8.446, 3.047, 17.198], [9.049, 2.584, 24.108], [5.269, 9.581, 22.715], [7.795, 9.578, 22.524], [7.759, 4.336, 24.478], [2.508, 7.833, 24.475], [5.439, 0.838, 18.653], [2.545, 6.081, 22.519], [10.289, 8.131, 19.284], [1.824, 5.5, 16.043], [5.269, 6.082, 22.715], [1.133, 0.838, 23.008], [4.053, 9.888, 19.211], [6.737, 0.762, 20.829], [6.591, 4.495, 20.955], [2.636, 9.399, 20.429], [2.688, 2.872, 20.268], [10.2, 7.832, 24.528], [9.503, 1.955, 20.319], [1.136, 7.833, 23.003], [6.387, 7.831, 23.008], [3.8, 6.081, 24.104], [3.799, 2.583, 24.107], [4.949, 7.831, 24.532], [8.019, 6.009, 20.247], [3.8, 9.58, 24.106], [7.792, 2.582, 22.525], [7.756, 0.833, 24.478], [3.087, 9.657, 17.193], [9.043, 7.716, 20.823], [7.26, 6.341, 17.133], [1.644, 3.67, 17.047], [9.252, 6.253, 16.337], [7.712, 1.92, 15.709], [2.134, 4.351, 13.519], [0.683, 7.822, 14.83], [2.399, 2.944, 15.541], [4.357, 2.098, 19.749], [8.323, 9.973, 16.76], [6.346, 8.163, 13.957], [1.636, 2.27, 18.5], [3.219, 0.65, 14.141], [6.774, 9.763, 18.599], [4.621, 0.547, 16.915], [4.134, 8.644, 15.45], [6.308, 5.97, 18.891], [3.884, 3.05, 13.063], [5.246, 6.276, 16.562], [3.667, 6.824, 15.812], [10.916, 6.964, 16.498], [7.507, 10.224, 14.529], [2.571, 4.585, 18.512], [7.224, 7.913, 16.108]]}, "run_times": ["melt and quench of 2 cells with the learned potential PET-MAD, 64 runs (168 atoms): 2,310 to 6,753 s each on 4 vCPUs (AMD EPYC, Intel Xeon).", "r²SCAN relaxation, 128 runs (168 atoms): 128 to 709 s each on 16 vCPUs (AMD EPYC, Intel Xeon).", "HSE06 single point, 4 runs (168 atoms): 451 to 754 s each on 16 vCPUs (AMD EPYC)."]}